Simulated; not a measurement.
{"formula": "Ba2V3O8(OH)", "space_group": "P2_1/m", "property": "electronic permittivity and Born charges", "method": {"name": "HSE06 perturbation theory, with the ions held, on the structure from r²SCAN+U (U = 1 eV on V), in its magnetic order", "program": "dft", "known_error": "In our tests of HSE06 on 15 magnetic insulators, beside four in which it gave no value or didn't finish, the electronic permittivity was typically 6% from the measured one, and no crystal's mean error was much over 10%, except in two compounds of Eu, whose values were 20 and 51% too high, but no tested crystal was molecular or hydrogen-bonded."}, "notes": ["The indices and the reflectance, at normal incidence, hold well below the gap and above the vibrations, and the polarisability is by Clausius and Mossotti's relation. A single permittivity is a mean over directions, and the single index and the reflectance follow from the mean electronic permittivity. The principal indices are listed lowest first, and the birefringence is their spread.", "Tensors have x along a and y in the plane of a and b, and a Born tensor is that of the atom at its site's listed position, with a row for each direction of the field. An element's sites are numbered in the structure's order.", "The structure's stability wasn't tested in HSE06.", "The remaining notes are on the crystal's structure and ground state.", "In our tests on oxides, the gap in r²SCAN with a U missed measured ones by 0.5 eV on average, and was about as often too wide as too narrow.", "r²SCAN+U can choose the wrong magnetic order, or give one to a crystal that really has none."], "values": {"electronic_permittivity": 3.66, "refractive_index": 1.91, "principal_refractive_indices": [1.883, 1.893, 1.963], "birefringence": 0.08, "reflectance_below_the_gap": 0.098, "electronic_polarisability_Å3_per_formula_unit": 23.0, "electronic_permittivity_tensor": [[3.58, 0, -0.1], [0, 3.58, 0], [-0.1, 0, 3.81]], "born_charges_e": [{"site": "Ba1", "mean": 2.83, "tensor": [[2.69, 0, -0.09], [0, 2.85, 0], [0.19, 0, 2.95]]}, {"site": "Ba2", "mean": 3.03, "tensor": [[3.07, 0, -0.05], [0, 2.81, 0], [-0.25, 0, 3.23]]}, {"site": "V1", "mean": 3.6, "tensor": [[3.0, 0.26, -0.24], [-0.76, 3.68, 0.87], [-0.49, 0.47, 4.12]]}, {"site": "V2", "mean": 3.8, "tensor": [[3.5, 0, -0.4], [0, 3.74, 0], [-0.18, 0, 4.16]]}, {"site": "V3", "mean": 3.74, "tensor": [[3.88, 0, 0.14], [0, 3.48, 0], [0.04, 0, 3.85]]}, {"site": "O1", "mean": -2.15, "tensor": [[-3.13, 0, -1.13], [0, -1.56, 0], [-1.13, 0, -1.77]]}, {"site": "O2", "mean": -1.84, "tensor": [[-2.17, 0, -0.91], [0, -1.09, 0], [-1.12, 0, -2.25]]}, {"site": "O3", "mean": -1.81, "tensor": [[-2.63, 0, 1.16], [0, -0.82, 0], [1.01, 0, -2.0]]}, {"site": "O4", "mean": -1.81, "tensor": [[-1.88, 0, -0.11], [0, -2.16, 0], [0.07, 0, -1.4]]}, {"site": "O5", "mean": -1.83, "tensor": [[-2.68, 0, 1.2], [0, -0.88, 0], [1.32, 0, -1.92]]}, {"site": "O6", "mean": -2.16, "tensor": [[-1.22, 0.04, 0.43], [0.14, -2.49, -1.18], [0.45, -1.1, -2.77]]}, {"site": "O7", "mean": -1.98, "tensor": [[-1.33, 0.12, -0.02], [0.07, -2.65, 1.1], [-0.01, 1.14, -1.95]]}, {"site": "H", "mean": 0.72, "tensor": [[1.44, 0, -0.37], [0, 0.25, 0], [-0.35, 0, 0.46]]}]}, "structure": {"cell": {"a": 7.887, "b": 6.154, "c": 9.18, "beta": 112.9}, "sites": [["Ba", "2e", 0.2624, 0.25, 0.7546], ["Ba", "2e", 0.6778, 0.25, 0.5878], ["V", "2a", 0, 0, 0], ["V", "2e", 0.0484, 0.25, 0.3339], ["V", "2e", 0.4361, 0.25, 0.1711], ["O", "2e", 0.1934, 0.25, 0.0483], ["O", "2e", 0.2699, 0.25, 0.4577], ["O", "2e", 0.5516, 0.25, 0.0507], ["O", "2e", 0.8243, 0.25, 0.9357], ["O", "2e", 0.9228, 0.25, 0.4447], ["O", "4f", 0.0071, 0.0125, 0.2189], ["O", "4f", 0.498, 0.03, 0.2909], ["H", "2e", 0.7229, 0.25, 0.9731]], "relaxed_in": "r²SCAN+U (U = 1 eV on V)", "starting_structure": "a measured one from the Crystallography Open Database"}, "ground_state": {"method": "r²SCAN+U", "program": "dft", "energy_above_hull_meV_per_atom": 0, "magnetic_order": "antiferromagnetic"}, "run_times": {"this_property": ["HSE06 single point (30 atoms, 18 k-points, spin-polarised): 12 min on 16 vCPUs (AMD EPYC).", "HSE06 DFPT permittivity and Born charges with their ground state (30 atoms, 18 k-points, further k-points of its own for the field's response, spin-polarised): 9.1 min on 32 vCPUs (AMD EPYC).", "Together these used 7.9 vCPU-hours."]}}